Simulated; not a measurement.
{"formula": "Ba2NbN3", "space_group": "Cmce", "property": "electric field gradients and quadrupole couplings", "method": {"name": "r²SCAN", "program": "dft", "known_error": "In our tests on 74 crystals, 83 quadrupole couplings of various elements lay typically 10% from the measured ones, and within 25% four times in five, though small ones can be far off."}, "notes": ["The gradients are for atoms at rest. Vzz is the tensor's principal value of largest size. A coupling is the size of eQVzz/h, for the isotope's tabulated quadrupole moment Q (Stone, IAEA, INDC(NDS)-0833, 2021). A site's number counts its element's sites in the structure's order.", "The remaining notes are on the crystal's structure and ground state.", "The gap in r²SCAN is typically 20 to 30% too narrow, by our tests."], "caution": "Some of these results are doubtful; see the notes after them.", "values": {"sites": {"Ba1": {"Vzz_1e21_V_per_m2": -9.91, "asymmetry": 0.16, "isotope": "137Ba", "quadrupole_coupling_size_MHz": 56.5, "highest_NQR_line_MHz": 28.4}, "Ba2": {"Vzz_1e21_V_per_m2": -10.5, "asymmetry": 0.33, "isotope": "137Ba", "quadrupole_coupling_size_MHz": 59.6, "highest_NQR_line_MHz": 30.3}, "Nb": {"Vzz_1e21_V_per_m2": 4.5, "asymmetry": 0.91, "Vzz_axis": "along a", "isotope": "93Nb", "quadrupole_coupling_size_MHz": 34.8, "highest_NQR_line_MHz": 5.39}, "N1": {"Vzz_1e21_V_per_m2": -2.66, "asymmetry": 0.06, "isotope": "14N", "quadrupole_coupling_size_MHz": 1.32, "highest_NQR_line_MHz": 1.01}, "N2": {"Vzz_1e21_V_per_m2": -2.87, "asymmetry": 0.83, "isotope": "14N", "quadrupole_coupling_size_MHz": 1.42, "highest_NQR_line_MHz": 1.36}, "N3": {"Vzz_1e21_V_per_m2": -2.77, "asymmetry": 0.92, "isotope": "14N", "quadrupole_coupling_size_MHz": 1.37, "highest_NQR_line_MHz": 1.34}}}, "structure": {"cell": {"a": 6.17, "b": 11.899, "c": 13.262}, "sites": [["Ba", "8f", 0, 0.0532, 0.142], ["Ba", "8f", 0, 0.1346, 0.5781], ["Nb", "8f", 0, 0.2486, 0.3356], ["N", "8e", 0.25, 0.2889, 0.25], ["N", "8f", 0, 0.0914, 0.3686], ["N", "8f", 0, 0.1587, 0.953]], "relaxed_in": "r²SCAN", "starting_structure": "a guess, made by putting other elements into another crystal's structure, and relaxing or resizing it with learned potentials"}, "ground_state": {"method": "r²SCAN", "program": "dft", "energy_above_hull_meV_per_atom": 6, "magnetic_order": "none"}, "notes_on_the_results": {"notes": ["By Löwdin's projections, Nb's d orbitals hold 3.63 electrons, and dxy + dx²−y² − (dxz + dyz)/2 − dz² is +0.13, with z along the axis of Vzz. These counts move charge from anions to cations, so they compare only between sites with like neighbours, and to about 0.03 electron. A positive imbalance makes Vzz more positive, but uneven p orbitals, which aren't counted, often outweigh it.", "Where the asymmetry is near 1, Vzz's sign and axis say little.", "The remaining notes are on the crystal's structure and ground state.", "The crystal lies 6 meV per atom above another structure of this formula, one from the Materials Project in space group C2/c."]}, "run_times": {"this_property": ["r²SCAN single point with electric field gradients (24 atoms, 108 k-points): 10 s on 16 vCPUs (AMD EPYC).", "r²SCAN single point (24 atoms, 108 k-points): 18 s on 16 vCPUs (AMD EPYC).", "Together these used 7.5 vCPU-minutes."]}}